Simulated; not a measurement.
{"formula": "K2YNb6Cl18", "space_group": "R-3", "property": "refractive index and optical absorption", "method": {"name": "r²SCAN by independent particles, moved to HSE06's gap, without excitons, local fields, phonons or spin–orbit coupling", "program": "dft", "known_error": "We have no test on magnets, and in our tests on 54 other crystals with direct gaps over 1.2 eV, it missed the refractive index measured below the gap by 3% on average."}, "notes": ["The onsets share the error of HSE06's gap. We have no test on such magnets, and in our tests on 44 magnetic insulators of 3d metals HSE06 missed the measured gap by 0.7 eV on average.", "The remaining notes are on the crystal's structure and ground state.", "r²SCAN can choose the wrong magnetic order, or give one to a crystal that really has none."], "caution": "Some of these results are doubtful; see the notes after them.", "structure": {"cell": {"a": 9.366, "c": 25.575}, "sites": [["K", "6c", 0, 0, 0.2794], ["Y", "3a", 0, 0, 0], ["Nb", "18f", 0.0413, 0.1992, 0.5444], ["Cl", "18f", 0.0324, 0.2475, 0.9405], ["Cl", "18f", 0.0477, 0.2302, 0.3898], ["Cl", "18f", 0.0525, 0.2444, 0.1676]], "relaxed_in": "r²SCAN", "starting_structure": "a guess, made by putting other elements into another crystal's structure, and relaxing or resizing it with learned potentials"}, "values": {"refractive_index_at_long_wavelengths": 2.48, "electronic_permittivity": 6.15, "refractive_index_at_589_nm": 2.03, "refractive_index_at_589_nm_by_polarisation": {"across c": 1.06, "along c": 3.98}, "birefringence_at_long_wavelengths": 0.097, "birefringence_at_589_nm": 2.921, "abbe_number": null, "onset_of_direct_absorption_at_1_per_μm_eV": 0.91, "onset_above_band_gap_eV": 0.01, "onset_of_direct_absorption_at_10_per_μm_eV": 0.94, "direct_absorption_at_589_nm_per_μm": 6.6, "efficiency_of_an_ideal_solar_cell_0.5_μm_thick_by_direct_absorption_percent": 15.1}, "ground_state": {"method": "r²SCAN", "program": "dft", "energy_above_hull_meV_per_atom": 10, "magnetic_order": "ferromagnetic", "kind_of_order_is_decided_in_this_method": false}, "notes_on_the_results": {"notes": ["Every transition is moved up by 0.54 eV, which makes the least direct gap 0.91 eV, as in HSE06. That is also its band gap, to within 0.02 eV.", "The transition across r²SCAN's least direct gap, at Γ, is weak: its Kane energy 2|p|²/m is 0.07 eV, as a mean over polarisations (0.10 across c and 0.00 along c). That is summed over the 2 transitions within about 0.03 eV of the lowest. The first transition at that point whose mean Kane energy is 1 eV or more lies 2.48 eV higher. But absorption is strong just above that gap, so the transition across the least direct gap doesn't describe the edge.", "The polarisations' onsets lie close together: their spread, from where one reaches 1 per μm to where all do, is 0.01 eV.", "Up to 8 eV, the mean ε₂, smoothed by 0.1 eV, has 5 peaks, of which the lowest in energy and the most prominent are 1.5 at 0.9 eV, 7.2 at 1.9 eV, 5.7 at 3.4 eV and 9.2 at 5.0 eV.", "Light of 589 nm lies above the direct gap, so the index there is the real part of a complex one, which we haven't tested and which can change fast with the wavelength. The mean index doesn't rise from 656 nm to 486, where it is 3.13 and 2.25, so it has no Abbe number.", "The mean indices, the absorption, its onsets and the efficiency are from n and k averaged over the three principal polarisations, whose permittivities are the eigenvalues of the complex tensor. The electronic permittivity is the mean of those eigenvalues in the static limit, and so needn't be the mean index squared. At 589 nm the three polarisations have indices of 1.06, 1.06 and 3.98, and coefficients 4πk/λ of 2.3, 2.3 and 15 per μm. Where the polarisations differ much, a real film or powder can be far from their mean, depending on its grains' size and orientation.", "Sunlight (AM1.5G) offers 52.1 mA/cm² above the band gap of 0.90 eV, of which a film 500 nm thick on a mirror, with no reflection at its front, absorbs 27.4. With only the radiative loss of a perfect absorber with that gap, a film's efficiency would be 15.1%. That is as uncertain as the absorption near the edge.", "The shift exceeds the gap that it corrects, so the strength of the absorption near the edge is uncertain. Where that absorption is strong, the index is uncertain too, even at long wavelengths. In a magnet one shift for all transitions is crude, and those within an ion's own shell, which colour many such crystals, are missing.", "The remaining notes are on the crystal's structure and ground state.", "In r²SCAN, a gap as narrow as this crystal's is often half the real one, or less."]}, "run_times": {"this_property": ["HSE06 single point with band energies (27 atoms, 16 k-points, bands at 3 k-points, spin-polarised): 2.2 min on 16 vCPUs (Intel Xeon).", "PBEsol+U single point (27 atoms, 9 k-points, spin-polarised): 47 s on 4 vCPUs (Intel Xeon).", "HSE06 single point (27 atoms, 16 k-points, spin-polarised): 2.2 min on 16 vCPUs (Intel Xeon).", "r²SCAN single point with independent-particle optics (27 atoms, 4×4×4 k-mesh, 271 bands, k·p interpolation between the k-points, spin-polarised): 68 s on 16 vCPUs (Intel Xeon).", "r²SCAN single point with independent-particle optics (27 atoms, 4×4×4 k-mesh, 1 k-point for the optics, 69 empty bands, spin-polarised): 79 s on 16 vCPUs (Intel Xeon).", "Together these used 1.9 vCPU-hours."]}}